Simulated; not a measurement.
{"formula": "Fe21Al2B6", "space_group": "Fm-3m", "property": "Bader charges", "method": {"name": "r²SCAN, with Bader's analysis of the density", "program": "our DFT code", "known_error": "In our tests on over 100 crystals, our DFT code's and VASP's mean charges of an element differed by 0.01 e in the median, and by about 0.3 e at most, in perchlorates, where our DFT code's match a calculation with all the electrons."}, "notes": ["Sites are numbered by element in the order of the structure's list, and are given only where an element's atoms differ by 0.05 e or more.", "A Bader charge is not an oxidation state: in a salt it's usually smaller, and in an alloy it also counts how the atoms share the space.", "Our own script averages the atoms' charges, and gives any maximum of the density on a bond between two like atoms of a non-metal or metalloid to those atoms.", "Electrons between the atoms, as in an electride, count as an atom's unless the density has a maximum there.", "The remaining notes are on the crystal's structure and ground state.", "r²SCAN puts the magnetic metals Cr, Fe and Co too low in energy beside many of their compounds, so one that has been made can seem unstable, most of all where that element is among its competing phases.", "r²SCAN can give a metal moments that are too large, or that the real one lacks, and can choose the wrong order."], "structure": {"cell": {"a": 10.677}, "sites": [["Fe", "4a", 0, 0, 0], ["Fe", "32f", 0.385, 0.385, 0.385], ["Fe", "48h", 0, 0.1724, 0.1724], ["Al", "8c", 0.25, 0.25, 0.25], ["B", "24e", 0.275, 0, 0]], "relaxed_in": "r²SCAN", "starting_structure": "a calculated one from the Alexandria database"}, "values": {"mean_charges_e": {"Fe": 0.11, "Al": 1.48, "B": -0.89}, "charges_of_unlike_sites_e": {"Fe1": 0.35, "Fe2": -0.01, "Fe3": 0.17}, "mean_basin_volumes_Å3": {"Fe": 11.2, "Al": 8.2, "B": 8.7}}, "ground_state": {"method": "r²SCAN", "program": "our DFT code", "energy_above_hull_meV_per_atom": 44, "magnetic_order": "ferromagnetic"}, "run_times": {"this_property": ["Our DFT code, r²SCAN single point with Bader charges (29 atoms, 7×7×7 k-mesh, spin-polarised): 60 s on 16 vCPUs (AMD EPYC)."]}}